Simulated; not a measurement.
{"material": "amorphous Bi₆₁Zr₃₁Ba₈ oxide", "family": "optical oxide films and glasses", "design": {"base": "Bi", "second": "Zr", "second_percent": 31, "third": "Ba", "third_percent": 8, "fourth": null, "fourth_percent": 0}, "nominal_atomic_percent": {"Ba": 3.06, "Bi": 23.33, "O": 61.76, "Zr": 11.85}, "method": "One cell of this glass, which learned potentials quenched from the melt and DFT then relaxed. One cell's values scatter about the glass's. Springs kept the hot anions from pairing. So fast a quench leaves more disorder than a real glass has, and the composition may really crystallise or unmix. VASP then calculated the cells in r²SCAN+rVV10 at one k-point, without spin. A learned potential proposes how the ions follow a strain or a field, and directions in which it slides are pinned. That can leave one cell's modulus a fifth too high. The moduli are Voigt's averages, an upper bound. Neighbours are counted within 1.32 times the cation's usual distance to its three nearest anions, and their means are over the cations. The mean bond length averages each kind of bond's median. The formation energy is from the elements' crystals and molecules, with no correction. The electrons' responses are plain r²SCAN's. The spectrum is of independent electrons on a finer mesh, with the empty bands raised by HSE06's shift. Tauc's line is fitted where α is 30,000 to 200,000 per cm, and no gap is given where it ends well below the cells' lowest transitions. The index is at 633 nm, from ε∞ in a finite field, with that spectrum's dispersion.", "check_against_measurements": {"summary": "Against measurements on dense films and bulk glasses of oxides and oxynitrides, this method's mean error, and its root-mean-square error in a change, were: density 1% low and 5% (45 cases); Young's modulus 18% low and 21% (29 cases); index 1% high and 3% (34 cases); dielectric constant κ 3% low and 37% (76 cases); Tauc gap 13% low and 23% (31 cases, and 1 with no value). Over amorphous materials of all sorts, they were 1% high and 2% for 50 bond lengths, and 1% high and 13% for 53 coordination numbers. No formation energy or thermal conductivity was compared.", "properties": {"density": {"bar": "met", "least_change_taken_as_resolved": "12%"}, "Young's modulus": {"bar": "missed, with an error in a change of 21% (23% among films), against a bar of 11% and 64% for predicting no change", "least_change_taken_as_resolved": "26%"}, "refractive index": {"bar": "missed, with an error in a change of 4.1% among films, against a bar of 3.5% and 19% for predicting no change", "least_change_taken_as_resolved": "7%"}, "dielectric constant κ": {"bar": "missed, with an error in a change of 37% (45% among films), against a bar of 15% and 90% for predicting no change", "least_change_taken_as_resolved": "57%"}, "Tauc gap": {"bar": "missed, with an error in a change of 23%, against a bar of 9% and 39% for predicting no change", "least_change_taken_as_resolved": "26%"}, "mean bond length": {"bar": "missed, with an error in a change of 2.7% among films, against a bar of 2% and 22% for predicting no change", "least_change_taken_as_resolved": "4%"}, "mean coordination number": {"bar": "missed, with an error in a change of 13% (15% among films), against a bar of 10% and 69% for predicting no change", "least_change_taken_as_resolved": "17%"}}}, "known_limit": "In the comparison with measurements, five of nine films with much La or Zr had a calculated κ of 1.6 to 1.8 times the measured one, though two of LaLuO₃ had a third too little. So a rise in κ that comes from adding either may not be real.", "atoms_in_the_cell": {"Ba": 3, "Bi": 24, "O": 63, "Zr": 12}, "density_g_per_cm3": 7.22, "youngs_modulus_gpa": 54.345, "mean_coordination": 5.487, "mean_bond_length_angstrom": 2.268, "formation_energy_ev_per_atom": -2.221, "bulk_modulus_gpa": 41.25, "shear_modulus_gpa": 21.221, "failures": [], "structure_from_the_learned_potential": {"cubic_cell_side_angstrom": 12.18, "positions_angstrom": {"Ba": [[9.354, 2.427, 11.961], [0.088, 3.939, 7.442], [2.548, 10.5, 3.135]], "Bi": [[11.689, 8.423, 4.37], [0.659, 11.225, 6.393], [7.663, 7.387, 9.852], [1.403, 3.571, 0.619], [6.166, 1.929, 2.423], [12.162, 0.375, 0.533], [11.466, 4.81, 3.66], [8.643, 8.601, 2.307], [1.896, 7.479, 6.724], [11.077, 7.416, 8.112], [2.638, 3.669, 4.394], [5.845, 8.757, 7.185], [4.643, 11.3, 9.8], [5.289, 7.891, 3.481], [1.514, 10.089, 9.692], [10.738, 5.434, 12.116], [8.055, 4.914, 2.747], [4.457, 4.907, 8.839], [6.329, 11.041, 4.401], [9.214, 11.202, 10.959], [9.292, 10.281, 6.511], [4.168, 8.095, 11.031], [11.587, 8.739, 0.38], [6.951, 0.82, 8.038]], "O": [[1.456, 8.983, 5.126], [2.438, 6.18, 0.139], [7.635, 8.881, 8.42], [0.296, 5.323, 1.662], [9.719, 2.529, 7.641], [4.555, 2.292, 0.757], [0.49, 4.549, 11.138], [11.062, 10.996, 7.912], [3.582, 9.375, 9.359], [10.065, 5.569, 7.545], [0.68, 6.231, 8.577], [5.648, 9.779, 11.471], [12.086, 7.068, 6.221], [9.926, 4.232, 2.224], [11.589, 7.046, 11.087], [1.257, 0.172, 4.592], [9.637, 0.956, 4.176], [7.676, 3.153, 3.782], [8.357, 10.428, 4.121], [6.755, 7.364, 5.888], [7.082, 2.986, 0.842], [8.053, 4.223, 6.42], [9.578, 8.09, 6.393], [6.198, 9.561, 2.576], [8.197, 10.046, 0.873], [4.324, 1.38, 10.424], [10.844, 9.928, 10.97], [1.847, 1.697, 11.405], [8.984, 5.913, 4.35], [9.544, 4.513, 10.253], [1.913, 0.386, 1.592], [7.45, 1.272, 6.093], [0.973, 8.935, 7.967], [5.181, 4.211, 10.628], [10.376, 9.778, 2.465], [10.448, 0.683, 10.349], [6.714, 10.56, 6.483], [11.221, 10.351, 5.244], [4.778, 9.377, 4.843], [3.218, 11.188, 11.343], [4.663, 11.785, 1.677], [2.893, 12.057, 8.657], [7.583, 5.897, 8.364], [1.613, 8.39, 10.981], [0.432, 1.6, 8.737], [6.54, 0.39, 11.678], [7.417, 0.202, 2.278], [10.765, 3.213, 4.994], [8.735, 12.094, 8.344], [2.858, 3.447, 8.717], [3.203, 6.376, 9.624], [11.469, 0.172, 2.593], [5.633, 7.272, 9.702], [3.601, 8.076, 2.3], [0.793, 8.138, 2.493], [9.757, 0.03, 0.67], [9.903, 7.426, 0.917], [1.739, 4.868, 5.722], [11.791, 2.431, 0.765], [7.327, 2.613, 9.425], [0.74, 3.069, 3.544], [11.552, 0.886, 6.282], [2.913, 5.239, 3.092]], "Zr": [[8.838, 2.574, 5.459], [10.737, 0.782, 8.335], [8.439, 6.303, 6.279], [2.107, 6.694, 1.988], [9.457, 11.728, 2.678], [2.319, 1.673, 9.441], [11.785, 1.321, 4.279], [3.413, 0.636, 0.354], [6.318, 10.979, 0.762], [1.367, 6.36, 10.514], [5.819, 2.461, 11.292], [8.654, 4.078, 8.561]]}}, "structure_relaxed_by_dft": {"cubic_cell_side_angstrom": 12.009, "positions_angstrom": {"Ba": [[9.184, 2.332, 11.811], [0.114, 3.834, 7.19], [2.456, 10.368, 3.075]], "Bi": [[11.506, 8.302, 4.341], [0.688, 10.979, 6.325], [7.584, 7.433, 9.708], [1.458, 3.478, 0.679], [6.02, 1.883, 2.435], [0.047, 0.345, 0.522], [11.216, 4.832, 3.57], [8.435, 8.406, 2.344], [1.924, 7.245, 6.758], [10.898, 7.226, 8.0], [2.788, 3.715, 4.399], [5.614, 8.633, 7.109], [4.626, 11.167, 9.703], [5.158, 7.708, 3.476], [1.454, 9.946, 9.652], [10.615, 5.259, 11.869], [7.863, 4.847, 2.524], [4.426, 4.886, 8.654], [6.191, 10.947, 4.271], [9.093, 10.985, 10.771], [9.123, 10.099, 6.467], [4.115, 7.954, 10.894], [11.368, 8.539, 0.452], [6.683, 0.594, 7.559]], "O": [[1.386, 8.994, 5.154], [2.539, 5.954, 0.075], [7.522, 8.896, 8.218], [0.358, 5.267, 1.632], [9.415, 2.423, 7.452], [4.452, 2.396, 0.848], [0.565, 4.399, 10.954], [10.795, 10.763, 7.826], [3.533, 9.268, 9.229], [9.924, 5.378, 7.307], [0.721, 6.043, 8.405], [5.676, 9.622, 11.239], [11.961, 6.87, 6.103], [9.765, 4.125, 2.114], [11.441, 6.919, 10.845], [1.356, 0.221, 4.632], [9.556, 1.001, 3.99], [7.476, 3.182, 3.714], [8.203, 10.204, 4.074], [6.625, 7.303, 5.771], [6.977, 3.058, 0.905], [7.779, 4.128, 6.327], [9.479, 7.925, 6.276], [6.098, 9.365, 2.522], [8.111, 9.865, 0.86], [4.248, 1.442, 10.309], [10.771, 9.759, 10.794], [1.79, 1.64, 11.263], [8.859, 5.818, 4.191], [9.574, 4.437, 10.035], [1.941, 0.562, 1.653], [7.341, 1.021, 5.632], [0.873, 8.723, 7.986], [4.925, 4.319, 10.574], [10.243, 9.517, 2.457], [10.297, 0.656, 10.181], [6.266, 10.672, 6.555], [10.989, 10.268, 5.149], [4.68, 9.228, 4.837], [3.228, 11.007, 11.278], [4.635, 11.666, 1.79], [2.842, 11.889, 8.546], [7.544, 5.889, 8.264], [1.681, 8.25, 10.986], [0.381, 1.58, 8.582], [6.338, 0.432, 11.61], [7.329, 0.144, 2.288], [10.582, 3.209, 4.875], [8.49, 11.893, 8.184], [2.825, 3.421, 8.528], [3.136, 6.413, 9.324], [11.439, 12.0, 2.605], [5.561, 7.216, 9.432], [3.597, 8.033, 2.111], [0.837, 8.036, 2.489], [9.672, 11.982, 0.666], [9.681, 7.198, 0.899], [2.102, 4.947, 5.856], [11.618, 2.381, 0.871], [7.2, 2.815, 9.605], [0.84, 3.129, 3.675], [11.316, 0.88, 6.157], [3.037, 5.351, 3.136]], "Zr": [[8.692, 2.528, 5.325], [10.522, 0.758, 8.156], [8.295, 6.164, 6.122], [2.146, 6.617, 1.894], [9.379, 11.489, 2.658], [2.266, 1.676, 9.294], [11.705, 1.314, 4.194], [3.443, 0.689, 0.399], [6.244, 10.796, 0.782], [1.378, 6.222, 10.371], [5.741, 2.6, 11.119], [8.475, 4.009, 8.462]]}}, "run_times": ["melt and quench on the learned potential PET-MAD-S 1.6 (with VASP's single points, to correct its pressure), 6 runs (97 to 102 atoms): 8,204 to 10,113 s each on 4 vCPUs (AMD EPYC).", "r²SCAN+rVV10 relaxation in VASP, 6 runs (97 to 102 atoms): 480 to 3,542 s each on 16 vCPUs (AMD EPYC, Intel Xeon).", "r²SCAN response to a field in VASP, 2 runs (97 to 102 atoms): 2,500 to 3,489 s each on 16 vCPUs (AMD EPYC, Intel Xeon).", "r²SCAN+rVV10 force constants in VASP (102 atoms): 774 s on 16 vCPUs (AMD EPYC).", "r²SCAN+rVV10 elastic constants in VASP, 6 runs (97 to 102 atoms): 1,030 to 1,699 s each on 16 vCPUs (AMD EPYC, Intel Xeon).", "HSE06 levels in VASP, 4 runs (97 to 102 atoms): 222 to 403 s each on 16 vCPUs (AMD EPYC, Intel Xeon).", "r²SCAN optical spectrum in VASP, 4 runs (97 to 102 atoms): 557 to 1,676 s each on 16 vCPUs (AMD EPYC, Intel Xeon).", "r²SCAN response to a field in VASP, with no result, 2 runs: 3,245 to 5,184 s each on 16 vCPUs (AMD EPYC, Intel Xeon).", "a step, with no result: 3,471 s on 16 vCPUs (AMD EPYC)."]}